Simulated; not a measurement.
{"material": "HfO2 with Ti on 6.25% of the cation sites, as a (001) film at -1% biaxial strain", "series": ["Fluorite oxides with 2 Ti on cation sites, in a cell of 32 formula units, as a (001) film at -1% strain: the host changes", "HfO2 with 2 X on cation sites, in a cell of 32 formula units, as a (001) film at -1% strain: the element X changes", "HfO2 with 2 Ti on cation sites, in a cell of 32 formula units, as a (001) film: the strain changes"], "method": "Plane-wave PAW DFT in our DFT code, with static nuclei, in a neutral periodic cell of 32 formula units, Hf30Ti2O64. Structures were searched with the learned potential PET-MAD, which also proposed the steps, and relaxed on r²SCAN+rVV10's forces at the k-point (¼, ¼, ¼). Values in r²SCAN, PBEsol and LDA are each relaxed again in that functional, on its own lattice, and HSE06's are single points on the r²SCAN+rVV10 structures. Energies, gaps and charges are taken on four k-points that include Γ, after a search for lower electronic states, which also tries spin in the main method, and in the others if the gap is narrow. A gap is between the last filled and the first empty level there, a defect's included. The smooth cutoff is centred at 570 eV, or 510 eV in HSE06. The film is a bulk cell with no surfaces, whose plane is held at this strain from the same composition's stress-free polar phase (positive is tensile). It can stretch and shear out of that plane. The polar phase's long axis is a, its polar and spacer layers alternate along b, and its polar axis is c. Space groups are those of the pure oxides. The starting state was tested for a plateau by relaxing its atoms further, towards 0.001 eV/Å, and then its cell if they moved, and any fall of over 0.5 meV per formula unit was kept. The reversed states and any minimum on a route weren't tested so. The cations are in one fixed quasi-random arrangement. Coordinations are Hoppe's effective ones, with their weighted bond lengths. The dopants' and vacancies' sites aren't searched again in the reversed state, so it can differ in energy. Uniform reversal is a climbing elastic band on which the rows of anions along c are held in step, as is the ions' net shift along a and b. The atoms are otherwise free. A barrier is its top over the starting state. That top wasn't tested for a second unstable direction, so a lower way may lie beside it. The polarisation is half the charge that a reversal moves along c, by Berry phases. Those phases, and the images' and the reversed state's energies, are at (¼, ¼, ¼). The steepest slope is the field along c at which the band's own path would run downhill throughout. Nothing is relaxed in a field, so it only estimates the intrinsic coercive field. Real films switch by nuclei and moving walls, at lower fields. The free path holds no atoms, and its barrier depends on the cell's size. It was searched with PET-MAD, on which its way between the saddles rests. The other methods have only the saddle that is highest in the main one.", "known_errors": ["The checks against measurements give mean differences, for r²SCAN+rVV10 unless another method is named. Our marks were set beforehand. A value's is in brackets, and changes between compositions or stresses have to be within 50% of their size, with 80% going the right way.", "The polarisation by the tetragonal route, against spontaneous ones inferred from Y-doped HfO2 films: 12% off on 3 values (mark 20%). This met our marks.", "That polarisation, against √3 times the remanent one of (111) HfO2 films with Ce, Y or Zr: 2.1 times as large on 5 values (mark 20%); the changes are 46% off; 2 of 2 go the right way. This missed our marks. A remanent value counts only the part of a film that is polar and switches.", "The steepest slope of a uniform reversal's energy against its polarisation, on the route where it's least, against the coercive fields along c of (111) HfO2 films with Ce, Y or Zr: 7.7 times as large on 5 values (mark 50%). This missed our marks. Films switch by nuclei and moving walls.", "Barriers have no measured values. Other dopants weren't checked, nor the effects of vacancies or strain.", "VASP's r²SCAN+rVV10 differs by 4% on 22 barriers (of 74 meV per formula unit on average).", "In undoped crystals, on 24 barriers (of 106 meV per formula unit on average), the differences from the RPA are 5% for r²SCAN+rVV10, 7% for r²SCAN, 5% for PBEsol, 9% for LDA and 12% for HSE06.", "The free path is searched twice, the second time harder, and the lower sound one is kept. ", "Our DFT code warns that the Berry phases' mesh is coarse, but 2×2×4 k-points changed 15 polarisations by 0.3% at most.", "Another quasi-random arrangement of the dopants changed 48 uniform barriers by 11% on average, and 37 meV per formula unit at most."], "starting_state": {"r²SCAN+rVV10": {"a_b_c_A": [5.17, 4.949, 5.06], "angles_deg": [90.2, 90.0, 90.0], "volume_per_cation_site_A3": 32.37, "by_element": {"Ti": {"coordination": 6.3, "bond_A": 2.025, "bader_charge_e": 2.36}, "Hf": {"coordination": 6.8, "bond_A": 2.122, "bader_charge_e": 2.73}, "O": {"coordination": 3.4, "bond_A": 2.112, "bader_charge_e": -1.35}}, "mean_anion_shifts_from_fluorite_A": {"tetragonal_along_a": 0.347, "polar_along_c": 0.294, "antipolar_along_c": 0.294}, "mean_stress_in_the_plane_GPa": -5.0}, "gap_eV": {"r²SCAN+rVV10": 3.41, "HSE06": 4.7}}, "uniform_reversal": {"by the tetragonal structure": {"motion": "The threefold oxygens go back through their fluorite sites, and the same layers end polar.", "barrier_meV_per_formula_unit": {"r²SCAN+rVV10": 90.2, "r²SCAN": 87.4, "PBEsol": 83.8, "LDA": 83.9, "HSE06": 83.0}, "polarisation_uC_per_cm2": {"r²SCAN+rVV10": 58.0, "r²SCAN": 55.6, "PBEsol": 58.2, "LDA": 60.6}, "steepest_slope_as_a_field_there_and_back_MV_per_cm": {"r²SCAN+rVV10": [19.2, 19.9], "r²SCAN": [16.3, 19.2], "PBEsol": [18.6, 19.1], "LDA": [19.4]}, "reversed_state's_energy_meV_per_formula_unit": {"r²SCAN+rVV10": 2.0, "r²SCAN": 2.1, "PBEsol": 2.0, "LDA": 2.0}, "r²SCAN+rVV10": {"band": "It began as a straight one by the undistorted tetragonal structure, since a band by way of the relaxed tetragonal minimum was higher.", "anions'_mean_travel_against_the_cations_A": 0.588, "effective_charge_of_an_anion_over_that_travel_e": -1.99, "images": {"charge_switched_uC_per_cm2": [0.0, 7.1, 14.1, 21.5, 29.5, 38.9, 61.1, 78.4, 86.6, 94.5, 101.8, 108.8, 115.9], "energy_meV_per_formula_unit": [0.0, 9.9, 34.3, 61.6, 80.7, 86.7, 83.4, 90.3, 84.9, 65.9, 37.6, 12.4, 2.0], "largest_force_left_eV_per_A": 0.04}}, "top": {"r²SCAN+rVV10": {"a_b_c_A": [5.17, 4.949, 5.069], "angles_deg": [89.9, 89.8, 90.0], "volume_per_cation_site_A3": 32.42, "by_element": {"Ti": {"coordination": 5.0, "bond_A": 1.962, "bader_charge_e": 2.35}, "Hf": {"coordination": 6.4, "bond_A": 2.116, "bader_charge_e": 2.73}, "O": {"coordination": 3.2, "bond_A": 2.105, "bader_charge_e": -1.35}}, "mean_anion_shifts_from_fluorite_A": {"tetragonal_along_a": 0.29, "polar_along_c": -0.095, "antipolar_along_c": -0.06}, "mean_stress_in_the_plane_GPa": -6.0}, "gap_eV": {"HSE06": 4.8}}}, "with the layers changing roles": {"motion": "The spacer layers turn polar as the polar ones turn into spacers. Halfway is the Pbcn structure, or the tetragonal one where the antipolar shift vanishes.", "barrier_meV_per_formula_unit": {"r²SCAN+rVV10": 85.8, "r²SCAN": 80.8, "PBEsol": 79.8, "LDA": 80.7, "HSE06": 77.4}, "polarisation_uC_per_cm2": {"r²SCAN+rVV10": 57.9, "r²SCAN": 55.5, "PBEsol": 58.2, "LDA": 60.5}, "steepest_slope_as_a_field_there_and_back_MV_per_cm": {"r²SCAN": [16.8, 16.8], "PBEsol": [17.9, 18.7], "LDA": [19.3, 19.3]}, "reversed_state's_energy_meV_per_formula_unit": {"r²SCAN+rVV10": 0.0, "r²SCAN": 0.0, "PBEsol": 0.0, "LDA": 0.0}, "antipolar_shift_near_halfway_A": {"r²SCAN+rVV10": 0.02, "r²SCAN": 0.03, "PBEsol": 0.02, "LDA": 0.01}, "r²SCAN+rVV10": {"anions'_mean_travel_against_the_cations_A": 0.587, "effective_charge_of_an_anion_over_that_travel_e": -1.99, "images": {"charge_switched_uC_per_cm2": [0.0, 6.1, 11.4, 18.3, 27.4, 38.9, 57.8, 77.0, 88.5, 97.6, 104.6, 109.9, 115.7], "energy_meV_per_formula_unit": [0.0, 7.2, 23.6, 49.9, 76.1, 85.8, 81.6, 85.8, 76.1, 49.8, 23.1, 6.9, 0.0], "largest_force_left_eV_per_A": 0.04}}, "top": {"r²SCAN+rVV10": {"a_b_c_A": [5.17, 4.949, 5.071], "angles_deg": [90.5, 89.4, 90.0], "volume_per_cation_site_A3": 32.43, "by_element": {"Ti": {"coordination": 5.0, "bond_A": 1.951, "bader_charge_e": 2.35}, "Hf": {"coordination": 6.4, "bond_A": 2.115, "bader_charge_e": 2.73}, "O": {"coordination": 3.2, "bond_A": 2.103, "bader_charge_e": -1.35}}, "mean_anion_shifts_from_fluorite_A": {"tetragonal_along_a": 0.293, "polar_along_c": 0.088, "antipolar_along_c": 0.071}, "mean_stress_in_the_plane_GPa": -6.4}, "gap_eV": {"r²SCAN+rVV10": 3.56, "HSE06": 4.87}}}, "across the cation planes": {"motion": "The threefold oxygens go on through a plane of cations, by the Pbcm structure. That moves charge the opposite way to the other two routes.", "barrier_meV_per_formula_unit": {"r²SCAN+rVV10": 148.5, "r²SCAN": 160.7, "PBEsol": 148.4, "LDA": 144.5, "HSE06": 171.6}, "polarisation_uC_per_cm2": {"r²SCAN+rVV10": 67.4, "r²SCAN": 68.9, "PBEsol": 67.1, "LDA": 67.0}, "steepest_slope_as_a_field_there_and_back_MV_per_cm": {"r²SCAN+rVV10": [17.9, 17.9], "r²SCAN": [18.3, 18.3], "PBEsol": [18.5, 18.5], "LDA": [20.0, 19.6]}, "reversed_state's_energy_meV_per_formula_unit": {"r²SCAN+rVV10": 0.1, "r²SCAN": 0.1, "PBEsol": 0.1, "LDA": 0.1}, "r²SCAN+rVV10": {"anions'_mean_travel_against_the_cations_A": 0.678, "effective_charge_of_an_anion_over_that_travel_e": -2.01, "images": {"charge_switched_uC_per_cm2": [0.0, 8.5, 19.4, 32.7, 48.5, 67.1, 86.0, 102.0, 115.4, 126.3, 134.7], "energy_meV_per_formula_unit": [0.0, 11.3, 45.1, 92.3, 133.5, 148.5, 133.3, 91.9, 44.8, 11.1, 0.1], "largest_force_left_eV_per_A": 0.06}}, "top": {"r²SCAN+rVV10": {"a_b_c_A": [5.17, 4.949, 4.986], "volume_per_cation_site_A3": 31.89, "by_element": {"Ti": {"coordination": 5.5, "bond_A": 1.975, "bader_charge_e": 2.34}, "Hf": {"coordination": 6.3, "bond_A": 2.114, "bader_charge_e": 2.72}, "O": {"coordination": 3.1, "bond_A": 2.092, "bader_charge_e": -1.35}}, "mean_anion_shifts_from_fluorite_A": {"tetragonal_along_a": 0.375, "polar_along_c": 0.622, "antipolar_along_c": 0.622}, "mean_stress_in_the_plane_GPa": -2.4}, "gap_eV": {"r²SCAN+rVV10": 3.51, "HSE06": 4.77}}}}, "easiest_uniform_route": {"r²SCAN+rVV10": "with the layers changing roles", "r²SCAN": "with the layers changing roles", "PBEsol": "with the layers changing roles", "LDA": "with the layers changing roles", "HSE06": "with the layers changing roles"}, "lowest_free_path_found": {"search": "PET-MAD relaxed 14 paths, towards 3 reversed states. The one that was kept, by its r²SCAN+rVV10 top, began as the route across the cation planes, taken by single rows of oxygen. It has 8 high summits in PET-MAD, of which r²SCAN+rVV10 refined 2.", "barrier_meV_per_formula_unit": {"r²SCAN+rVV10": 33.2, "r²SCAN": 33.1, "PBEsol": 30.1, "LDA": 32.9, "HSE06": 35.1}, "PET-MAD": {"deepest_well_on_the_way_under_both_polar_states_meV_per_formula_unit": 22}, "r²SCAN+rVV10": {"barrier_eV_per_cell": 1.06, "barrier_over_the_lowest_uniform_one": 0.39, "rows_of_oxygen_at_the_top": {"under a fifth of the way": 0, "on their way": 4, "over four fifths of the way": 4}}, "top": {"r²SCAN+rVV10": {"a_b_c_A": [5.17, 4.949, 5.082], "angles_deg": [87.3, 89.9, 90.0], "volume_per_cation_site_A3": 32.47, "by_element": {"Ti": {"coordination": 6.1, "bond_A": 2.022, "bader_charge_e": 2.35}, "Hf": {"coordination": 6.7, "bond_A": 2.118, "bader_charge_e": 2.72}, "O": {"coordination": 3.4, "bond_A": 2.107, "bader_charge_e": -1.35}}, "mean_anion_shifts_from_fluorite_A": {"tetragonal_along_a": 0.301, "polar_along_c": 0.851, "antipolar_along_c": 0.849}, "mean_stress_in_the_plane_GPa": -4.2}, "gap_eV": {"r²SCAN+rVV10": 3.43, "HSE06": 4.73}}}, "changes": {"from": "HfO2 with Ti on 6.25% of the cation sites, as a (001) film at 0% biaxial strain", "the barrier to uniform reversal by the tetragonal structure, in meV per formula unit": {"r²SCAN+rVV10": 15.1, "LDA": 9.7, "HSE06": 17.7, "methods_agree_on_the_sign": "yes"}, "the barrier to uniform reversal with the layers changing roles, in meV per formula unit": "Not compared, as the two cases' bands pass by different structures halfway.", "the barrier to uniform reversal across the cation planes, in meV per formula unit": {"r²SCAN+rVV10": -6.7, "r²SCAN": -8.8, "PBEsol": -7.9, "LDA": -7.2, "HSE06": -12.0, "methods_agree_on_the_sign": "yes"}, "the barrier on the lowest free path found, in meV per formula unit": {"r²SCAN+rVV10": -2.8, "PBEsol": -2.3, "LDA": -1.5, "methods_agree_on_the_sign": "too close to tell"}, "the polarisation that reverses by the tetragonal structure, in μC/cm²": {"r²SCAN+rVV10": 4.0, "r²SCAN": 4.2, "PBEsol": 3.6, "LDA": 3.0, "methods_agree_on_the_sign": "yes"}, "the polarisation that reverses across the cation planes, in μC/cm²": {"r²SCAN+rVV10": -1.4, "r²SCAN": -1.9, "PBEsol": -1.3, "LDA": -0.5, "methods_agree_on_the_sign": "yes"}}, "r²SCAN+rVV10_structure_at_the_top_with_the_layers_changing_roles": {"cell_A": [[10.34, 0.0, 0.0], [0.0, 9.897, 0.0], [0.102, -0.09, 10.14]], "fractional_positions": {"Ti": "0.0142 0.9971 0.0100; 0.2394 0.5052 0.2645", "Hf": "0.0069 0.0031 0.5132; 0.9921 0.2383 0.2551; 0.9933 0.2493 0.7668; 0.0096 0.4998 0.0132; 0.0068 0.5022 0.5123; 0.9931 0.7444 0.2603; 0.9957 0.7516 0.7664; 0.2424 0.0064 0.2632; 0.2428 0.0030 0.7634; 0.2549 0.2563 0.0213; 0.2565 0.2490 0.5114; 0.2426 0.5034 0.7625; 0.2569 0.7519 0.0178; 0.2550 0.7443 0.5084; 0.5008 0.0033 0.0167; 0.5045 0.9988 0.5141; 0.5037 0.2467 0.2684; 0.4909 0.2493 0.7631; 0.5016 0.5063 0.0152; 0.5058 0.4969 0.5154; 0.5008 0.7461 0.2654; 0.4920 0.7479 0.7610; 0.7481 0.9969 0.2623; 0.7442 0.0075 0.7631; 0.7462 0.2513 0.0098; 0.7594 0.2471 0.5140; 0.7473 0.4994 0.2618; 0.7468 0.5053 0.7651; 0.7484 0.7528 0.0129; 0.7571 0.7474 0.5152", "O": "0.1473 0.1303 0.1399; 0.1052 0.1378 0.3915; 0.1469 0.1351 0.6429; 0.0919 0.1236 0.8948; 0.0941 0.3806 0.1531; 0.1697 0.3968 0.4022; 0.0935 0.3864 0.6532; 0.1522 0.3783 0.9000; 0.1522 0.6261 0.1447; 0.1023 0.6358 0.3909; 0.1466 0.6343 0.6413; 0.1026 0.6308 0.8914; 0.0916 0.8819 0.1455; 0.1587 0.8883 0.4037; 0.0915 0.8890 0.6556; 0.1563 0.8834 0.9041; 0.3976 0.1360 0.1390; 0.3554 0.1108 0.3915; 0.3955 0.1186 0.6407; 0.3450 0.1218 0.8930; 0.3389 0.3877 0.1580; 0.4152 0.3522 0.4121; 0.3440 0.3674 0.6524; 0.4029 0.3682 0.9048; 0.3998 0.6353 0.1363; 0.3483 0.6055 0.3844; 0.3952 0.6184 0.6386; 0.3503 0.6193 0.8916; 0.3473 0.8808 0.1498; 0.4085 0.8545 0.4084; 0.3411 0.8645 0.6531; 0.4061 0.8672 0.9028; 0.6505 0.1275 0.1403; 0.6062 0.1243 0.3893; 0.6456 0.1327 0.6392; 0.5954 0.1358 0.8919; 0.5922 0.3837 0.1525; 0.6606 0.3791 0.4025; 0.5946 0.3862 0.6572; 0.6531 0.3915 0.9053; 0.6492 0.6276 0.1395; 0.6026 0.6243 0.3891; 0.6469 0.6318 0.6407; 0.5999 0.6369 0.8915; 0.5943 0.8832 0.1523; 0.6566 0.8787 0.4028; 0.5929 0.8859 0.6558; 0.6577 0.8929 0.9066; 0.9047 0.0949 0.1364; 0.8555 0.1165 0.3896; 0.8971 0.1202 0.6409; 0.8452 0.1334 0.8844; 0.8412 0.3488 0.1581; 0.9147 0.3617 0.4028; 0.8446 0.3678 0.6525; 0.9003 0.3780 0.9009; 0.8991 0.6044 0.1440; 0.8530 0.6164 0.3914; 0.8986 0.6213 0.6409; 0.8520 0.6331 0.8880; 0.8384 0.8467 0.1621; 0.9088 0.8656 0.4025; 0.8435 0.8674 0.6544; 0.9110 0.8824 0.9086"}}, "run_times": ["tighter r²SCAN+rVV10 relaxations of the phases in our DFT code, 7 runs (96 atoms): 64 to 178 s each on 8 vCPUs (AMD EPYC, Intel Xeon).", "one route's r²SCAN+rVV10 relaxations and elastic bands in our DFT code, with starts and steps from PET-MAD, 4 runs (96 atoms): 572 to 1,433 s each on 8 vCPUs (AMD EPYC, Intel Xeon).", "a search for paths with PET-MAD, and its r²SCAN+rVV10 saddles in our DFT code, 2 runs (96 atoms): 1,037 to 3,035 s each on 16 vCPUs (Intel Xeon).", "r²SCAN+rVV10 single points in our DFT code, with a search for lower electronic states and Bader charges (96 atoms): 1,827 s on 8 vCPUs (AMD EPYC).", "the phases, bands and saddle relaxed again in r²SCAN, in our DFT code, with steps from PET-MAD (96 atoms): 2,905 s on 8 vCPUs (Intel Xeon).", "tighter r²SCAN relaxations of the phases in our DFT code (96 atoms): 671 s on 8 vCPUs (Intel Xeon).", "r²SCAN single points in our DFT code, with a search for lower electronic states (96 atoms): 1,674 s on 8 vCPUs (Intel Xeon).", "the phases, bands and saddle relaxed again in PBEsol, in our DFT code, with steps from PET-MAD (96 atoms): 1,730 s on 8 vCPUs (Intel Xeon).", "tighter PBEsol relaxations of the phases in our DFT code (96 atoms): 750 s on 8 vCPUs (Intel Xeon).", "PBEsol single points in our DFT code, with a search for lower electronic states (96 atoms): 288 s on 8 vCPUs (Intel Xeon).", "the phases, bands and saddle relaxed again in LDA, in our DFT code, with steps from PET-MAD (96 atoms): 1,722 s on 8 vCPUs (Intel Xeon).", "tighter LDA relaxations of the phases in our DFT code (96 atoms): 270 s on 8 vCPUs (Intel Xeon).", "LDA single points in our DFT code, with a search for lower electronic states (96 atoms): 349 s on 8 vCPUs (Intel Xeon).", "HSE06 single points in our DFT code, with a search for lower electronic states (96 atoms): 3,056 s on 16 vCPUs (AMD EPYC).", "r²SCAN+rVV10 single points in our DFT code, with a search for lower electronic states and Berry phases (96 atoms): 3,067 s on 8 vCPUs (Intel Xeon).", "r²SCAN single points in our DFT code, with a search for lower electronic states and Berry phases (96 atoms): 3,280 s on 8 vCPUs (Intel Xeon).", "PBEsol single points in our DFT code, with a search for lower electronic states and Berry phases (96 atoms): 497 s on 8 vCPUs (AMD EPYC).", "LDA single points in our DFT code, with a search for lower electronic states and Berry phases (96 atoms): 974 s on 8 vCPUs (Intel Xeon)."]}